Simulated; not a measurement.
{"formula": "NaPbInCl4", "space_group": "P2_1/m", "property": "orbital make-up of the electronic states", "method": {"name": "r²SCAN+rVV10, with Löwdin's projections of the states", "program": "our DFT code", "known_error": "In our tests on 61 crystals, our DFT code and VASP agreed within 0.05 eV on a centre and 1 point on a share nine times in ten, but another choice of orbitals often changes a share by 10 to 60% of itself, and typically moves a centre by 0.1 eV, or by 0.3 for an early metal's d and 0.7 for a metal's p."}, "notes": ["Our DFT code projects the states on free atoms' orbitals, made orthogonal by Löwdin's method, and our own script averages over energy, so counts and shares are approximate.", "A shell's centre is the mean energy of the middle 80% of its filled states, over all its element's atoms, and its marks are the means around their 10% and 90% points. Its count includes its share of the bonds, so a formally empty shell has one too.", "Energies are from the valence-band top, and states are counted down to −17 eV. A shell may have gaps between its marks, so its centre is a mean and needn't be a level. Weight in a distant band can pull a mark far out, and the centre too.", "The shares of the highest filled and the lowest empty state are means over any states that are degenerate with them. Those within 0.3 eV can differ, since a flatter band nearby can outweigh that state.", "The rest of the states lies in shells that aren't named, such as most elements' outer s, or in no orbital, as between the atoms. Most metals' empty p shells aren't projected on, so their neighbours' counts and shares take in part of that weight.", "These states are calculated without spin–orbit coupling, which would split In 5p and Pb 6p.", "The remaining notes are on the crystal's structure and ground state.", "Without spin–orbit coupling, the gap in r²SCAN+rVV10 of a halide of Tl or Pb is typically about 10% too narrow.", "With spin–orbit coupling a gap in r²SCAN+rVV10 is usually too narrow, so it needn't be nearer the real one than the gap without."], "caution": "The crystal's structure or ground state is in some doubt; see the notes after the results.", "structure": {"cell": {"a": 7.219, "b": 6.81, "c": 8.823, "beta": 112.41}, "sites": [["Na", "2e", 0.2717, 0.25, 0.2162], ["Pb", "2e", 0.7139, 0.25, 0.0499], ["In", "2e", 0.7858, 0.25, 0.5522], ["Cl", "2e", 1.0336, 0.25, 0.9041], ["Cl", "2e", 1.0524, 0.25, 0.3904], ["Cl", "4f", 0.5407, -0.0076, 0.2151]], "relaxed_in": "r²SCAN+rVV10", "starting_structure": "a calculated one from the Alexandria database"}, "values": {"filled_shells": {"Pb 6s": {"electrons_per_atom": 2.0, "centre_eV": -6.5, "lower_mark_eV": -7.8, "upper_mark_eV": -1.1}, "Pb 6p": {"electrons_per_atom": 1.2, "centre_eV": null, "lower_mark_eV": null, "upper_mark_eV": -2.2}, "In 5s": {"electrons_per_atom": 1.9, "centre_eV": -1.86, "lower_mark_eV": -4.2, "upper_mark_eV": -0.1}, "In 5p": {"electrons_per_atom": 0.8, "centre_eV": null, "lower_mark_eV": null, "upper_mark_eV": -0.9}, "Cl 3p": {"electrons_per_atom": 5.5, "centre_eV": -2.24, "lower_mark_eV": -3.6, "upper_mark_eV": -1.1}}, "shares_within_0.3_eV_of_the_valence_band_top_percent": {"In 5s": 49, "Cl 3p": 42, "In 5p": 4, "Pb 6p": 1, "Pb 6s": 1, "the rest": 2}, "shares_within_0.3_eV_of_the_conduction_band_bottom_percent": {"In 5p": 49, "Pb 6p": 30, "Cl 3p": 6, "In 5s": 1, "the rest": 14}, "shares_of_the_highest_filled_state_percent": {"In 5s": 49, "Cl 3p": 45, "In 5p": 4, "the rest": 2}, "shares_of_the_lowest_empty_state_percent": {"In 5p": 53, "Pb 6p": 27, "Cl 3p": 5, "the rest": 15}}, "ground_state": {"method": "r²SCAN+rVV10", "program": "our DFT code", "energy_above_hull_meV_per_atom": 120, "magnetic_order": "none"}, "notes_on_the_results": {"notes": ["Part of Pb 6p lies far down, among the s bands, which pull its lower mark down to −14.6 eV, and can pull its centre too, which comes out at −4.53 eV, so neither is given as a value.", "Part of In 5p lies far down, among the s bands, which pull its lower mark down to −14.5 eV, and can pull its centre too, which comes out at −4.54 eV, so neither is given as a value.", "The remaining notes are on the crystal's structure and ground state.", "The crystal's relaxation moved far from the starting structure."]}, "run_times": {"this_property": ["Our DFT code, r²SCAN+rVV10 single point with density of states (14 atoms, 48 k-points, 504-point k-mesh for the density of states): 67 s on 16 vCPUs (Intel Xeon)."]}}